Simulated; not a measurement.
{"material": "amorphous SiO₂/largely crystalline HfO₂ with an oxide layer of 75% C and 25% Dy", "family": "dipole layers between amorphous silica and largely crystalline hafnia", "design": {"dopant": "Dy", "codopant": "C", "share": 75}, "added_cations_1e14_per_cm2": {"C": 5.44, "Dy": 1.81}, "method": "Learned potentials made this structure. NEP89 quenched the two films, and PET-MAD relaxed them, and then, with every mass set to 25 u, melted the middle of the stack at 5000 K, held it at 3200 K for 4.5 ps, cooled it to 1400 K in 9 ps and then to 100 K, and relaxed it. r²SCAN in our DFT code at 500 eV (PAW, Γ point, dipole correction) then relaxed it for up to 12 steps, towards 0.12 eV/Å. Atoms tagged 0 stayed where the potentials put them, and those tagged 2 moved as one body. The undoped stacks' and crystalline oxides' values were calculated beforehand in our DFT code, with the same PAW files. A threshold shift is the vacuum step of a blank, which is the same stack with a layer of HfO₂, less this stack's. The learned potential is poor for open 4f shells, so it melted Y in place of Dy, and only the DFT relaxation tells the two apart. There Dy is trivalent, with its 4f electrons held in the core, so their levels are left out of the gap. In trials with C alone, no chain of bonds joined the silica to the hafnia in 12 of 16 cells. The shift of such a cell is that of two separate faces with the oxide between them, and not of a bonded gate stack. About half of the carbon was free CO₂.", "check_against_measurements": "This method missed its check: for six elements, differences between mean shifts were 0.32 V off, where 0.25 was allowed and predicting no change gives 0.44. That supports a large change's direction, and not its size. The other quantities are unchecked. No measured shift was compared for C. Measured with Dy alone, in other stacks: about −0.25 V from a 1 nm cap, of which an unknown share reached the interface (Van Elshocht et al., Journal of Vacuum Science and Technology B 27, 209, 2009).", "limits": "There is no silicon channel, gate metal or fixed charge, and the layer was put at the interface by hand. The potentials have no explicit long-range electrostatics. PET-MAD's energies favour large dipoles more than r²SCAN's do, so it probably exaggerates differences between layers. The slab's free faces can set its gap. The melt's height is fixed by an assumed volume for each oxide, which the added thickness mostly repeats.", "note": "This is one small glass. Its step scatters from glass to glass by 0.6 to 1.2 V, depending on the layer, so only the mean of many is a prediction. A state's shares are as our DFT code divides it among the atoms, and another division would give other shares.", "caution": "Some of these results are doubtful; see the notes after them.", "zero_of_the_shifts": "The blank only adds HfO₂ to HfO₂, which should shift nothing, yet its vacuum step lies 0.26 ± 0.05 V from that of the stack with no layer, for an unknown cause. So the zero of these shifts is unsure by about that much, and those from the blank were mostly more negative than the measured ones.", "r2SCAN": {"vacuum_step_hafnia_less_silica_eV": -1.624, "slab_gap_eV": 4.44, "highest_filled_state_shares": {"O": 0.96, "Si": 0.0, "Hf": 0.03, "C": 0.01, "Dy": 0.0}, "lowest_empty_state_shares": {"O": 0.4, "Si": 0.0, "Hf": 0.6, "C": 0.0, "Dy": 0.0}, "threshold_shift_V": -0.379, "largest_force_left_eV_per_angstrom": 0.292, "dopants": {"C": {"effective_coordination_number": 2.32, "oxygen_bond_angstrom": 1.201, "share_of_its_oxygens_on_Si": 0.0, "share_of_its_oxygens_on_Hf": 0.21}, "Dy": {"effective_coordination_number": 5.24, "oxygen_bond_angstrom": 2.25, "share_of_its_oxygens_on_Si": 0.09, "share_of_its_oxygens_on_Hf": 0.55}}, "Si_O_Si_bridges": 47, "oxygens_on_one_Si": 2, "O_O_bonds": 0}, "structure_from_the_learned_potentials": {"cell_angstrom": [10.5, 10.5, 31.0], "elements": "O O Si O Si Si Si O O O O Si O O O O O O O Si O Si O Si O Si Si O O Si O Si O O O O O Si O O Si O Si Si O O Si O O O O Si Si O O O Si O Si O O O O O O O O Si O Si Si O Hf O O Hf O Hf O O Hf O Hf O O O O O Hf Hf O O Hf O O O O Hf O O Hf O O O O O O O Hf Hf O O O O Hf O Hf O Hf Hf O O Hf Hf Hf O O Hf O O Hf O Hf O O O O Hf O Hf O O O O C O C O O C O O O C Dy O O O Dy C O O O O C O O", "tags": "01110001101101101001010101101101101111000100010111111011000110001001110122111111122221211221121121211211112212212122222112221121222221112211212111111111111111111111111", "positions_angstrom": [[1.367, 3.552, 9.373], [1.721, 5.082, 11.52], [6.846, 4.935, 9.875], [5.039, 4.298, 12.637], [2.68, 0.043, 7.578], [1.785, 3.06, 7.877], [7.221, 2.867, 6.262], [4.572, 9.655, 13.344], [8.791, 8.738, 11.15], [1.906, 1.447, 7.81], [6.315, 9.7, 11.617], [4.118, 8.233, 12.649], [5.672, 4.278, 8.965], [0.654, 8.866, 14.65], [5.157, 7.016, 13.018], [3.459, 10.0, 8.924], [3.281, 2.689, 13.579], [0.466, 3.497, 6.952], [2.461, 7.602, 8.904], [1.688, 2.38, 13.646], [6.526, 1.433, 5.861], [1.571, 7.508, 14.393], [8.234, 2.994, 7.614], [7.717, 9.906, 10.855], [9.153, 5.465, 6.884], [5.86, 5.677, 12.426], [8.318, 1.193, 13.065], [6.089, 9.77, 7.095], [8.345, 0.782, 11.469], [5.684, 0.18, 12.752], [8.081, 5.749, 9.203], [10.408, 8.719, 11.071], [1.123, 2.637, 12.094], [5.876, 3.805, 6.475], [1.552, 0.786, 13.993], [0.292, 7.173, 11.238], [6.054, 5.978, 10.844], [1.852, 3.572, 10.939], [10.291, 7.312, 8.197], [7.688, 7.738, 7.672], [4.943, 3.433, 7.786], [9.484, 0.417, 13.887], [8.811, 6.591, 8.005], [9.366, 3.856, 6.732], [3.839, 0.305, 6.43], [3.827, 8.375, 11.065], [5.399, 0.698, 6.827], [3.418, 3.138, 10.944], [9.695, 4.881, 12.084], [7.329, 5.309, 13.057], [2.719, 7.888, 13.339], [0.46, 5.869, 12.163], [8.264, 4.19, 12.303], [5.242, 8.067, 8.885], [7.55, 3.846, 10.873], [1.077, 3.224, 14.856], [3.756, 8.474, 9.456], [8.5, 3.417, 5.342], [6.584, 8.789, 8.262], [5.12, 1.566, 12.131], [0.666, 6.352, 13.696], [1.533, 9.385, 7.282], [3.312, 3.668, 7.575], [7.314, 9.8, 9.311], [6.916, 0.647, 13.71], [0.505, 9.265, 9.674], [5.182, 1.82, 8.017], [0.424, 10.181, 13.701], [8.438, 2.808, 13.144], [4.261, 2.925, 12.323], [1.046, 8.33, 8.46], [0.555, 9.671, 12.182], [8.393, 9.636, 24.123], [4.895, 0.572, 25.65], [1.326, 6.854, 21.793], [3.008, 8.089, 21.435], [1.367, 4.194, 22.033], [2.702, 6.781, 17.679], [8.338, 6.743, 21.942], [3.104, 4.874, 20.381], [10.347, 2.847, 21.52], [10.14, 5.504, 23.842], [1.389, 4.385, 24.127], [3.143, 0.248, 23.839], [3.141, 5.496, 23.832], [1.31, 9.395, 21.968], [10.143, 0.254, 23.831], [9.103, 4.73, 16.288], [1.216, 5.552, 20.191], [6.643, 6.972, 25.224], [1.391, 0.57, 25.652], [6.546, 9.287, 19.92], [5.083, 5.375, 19.846], [1.388, 3.013, 25.601], [4.971, 9.347, 22.029], [10.015, 9.185, 19.932], [4.888, 3.014, 25.605], [8.399, 5.385, 20.457], [3.141, 2.97, 23.645], [4.726, 6.933, 21.21], [6.499, 2.874, 21.516], [8.39, 5.824, 25.658], [6.794, 4.119, 19.958], [1.721, 1.978, 20.884], [6.841, 6.58, 19.895], [8.893, 0.48, 18.156], [10.142, 8.227, 23.644], [6.642, 8.225, 23.64], [6.579, 7.921, 21.472], [10.143, 6.974, 25.229], [4.892, 5.823, 25.646], [8.407, 3.858, 21.964], [10.143, 2.978, 23.644], [10.133, 4.093, 19.981], [3.143, 6.969, 25.22], [3.142, 8.222, 23.636], [10.144, 1.721, 25.225], [6.644, 0.253, 23.833], [6.643, 1.719, 25.229], [3.21, 3.184, 21.504], [4.445, 6.043, 18.103], [8.393, 0.571, 25.651], [1.392, 9.636, 24.123], [3.142, 1.719, 25.229], [10.09, 7.976, 21.543], [5.019, 4.238, 21.963], [8.392, 8.266, 25.597], [5.029, 0.132, 20.413], [4.891, 8.264, 25.594], [8.394, 3.012, 25.599], [4.892, 4.381, 24.126], [6.643, 5.5, 23.835], [8.392, 4.388, 24.129], [3.257, 9.667, 20.16], [6.108, 5.882, 15.686], [9.942, 6.608, 19.96], [1.394, 8.264, 25.595], [4.894, 9.635, 24.123], [8.317, 9.334, 21.929], [8.36, 10.357, 20.077], [1.394, 5.823, 25.653], [2.294, 7.331, 19.563], [6.637, 2.974, 23.648], [3.603, 8.99, 17.228], [9.8, 1.289, 17.746], [9.061, 7.868, 16.913], [6.166, 7.016, 15.896], [4.705, 0.158, 16.059], [6.212, 8.155, 16.111], [10.13, 8.153, 17.221], [4.477, 3.164, 19.385], [1.464, 5.274, 18.053], [0.555, 1.15, 18.099], [8.168, 4.052, 16.081], [1.032, 3.351, 16.945], [4.678, 1.69, 21.641], [7.24, 3.404, 15.885], [6.892, 1.257, 20.441], [1.245, 0.05, 20.004], [3.909, 2.355, 18.543], [9.677, 1.159, 20.849], [3.097, 2.747, 17.661], [9.54, 2.266, 17.003], [2.213, 6.961, 15.748], [4.162, 9.829, 16.632], [0.717, 8.431, 17.535], [4.163, 1.096, 18.703]]}, "structure_after_r2SCAN": {"cell_angstrom": [10.5, 10.5, 31.0], "elements": "O O Si O Si Si Si O O O O Si O O O O O O O Si O Si O Si O Si Si O O Si O Si O O O O O Si O O Si O Si Si O O Si O O O O Si Si O O O Si O Si O O O O O O O O Si O Si Si O Hf O O Hf O Hf O O Hf O Hf O O O O O Hf Hf O O Hf O O O O Hf O O Hf O O O O O O O Hf Hf O O O O Hf O Hf O Hf Hf O O Hf Hf Hf O O Hf O O Hf O Hf O O O O Hf O Hf O O O O C O C O O C O O O C Dy O O O Dy C O O O O C O O", "tags": "01110001101101101001010101101101101111000100010111111011000110001001110122111111122221211221121121211211112212212122222112221121222221112211212111111111111111111111111", "positions_angstrom": [[1.367, 3.552, 9.373], [1.673, 5.093, 11.531], [6.835, 4.944, 9.875], [4.992, 4.325, 12.665], [2.68, 0.043, 7.578], [1.785, 3.06, 7.877], [7.221, 2.867, 6.262], [4.537, 9.642, 13.356], [8.747, 8.767, 11.158], [1.906, 1.447, 7.81], [6.257, 9.763, 11.601], [4.064, 8.23, 12.663], [5.672, 4.278, 8.965], [0.595, 8.928, 14.645], [5.12, 7.028, 13.014], [3.459, 10.0, 8.924], [3.144, 2.819, 13.612], [0.466, 3.497, 6.952], [2.461, 7.602, 8.904], [1.569, 2.417, 13.627], [6.526, 1.433, 5.861], [1.45, 7.546, 14.364], [8.234, 2.994, 7.614], [7.673, 9.935, 10.859], [9.153, 5.465, 6.884], [5.823, 5.691, 12.428], [8.263, 1.212, 13.065], [6.089, 9.77, 7.095], [8.298, 0.813, 11.47], [5.622, 0.194, 12.774], [8.081, 5.749, 9.203], [10.362, 8.717, 11.049], [1.048, 2.645, 12.057], [5.876, 3.805, 6.475], [1.507, 0.814, 13.92], [0.219, 7.158, 11.155], [6.038, 5.98, 10.846], [1.815, 3.583, 10.941], [10.291, 7.312, 8.197], [7.688, 7.738, 7.672], [4.943, 3.433, 7.786], [9.439, 0.443, 13.87], [8.811, 6.591, 8.005], [9.366, 3.856, 6.732], [3.839, 0.305, 6.43], [3.791, 8.378, 11.072], [5.399, 0.698, 6.827], [3.38, 3.157, 10.978], [9.644, 4.878, 12.05], [7.289, 5.316, 13.064], [2.673, 7.874, 13.374], [0.39, 5.884, 12.117], [8.219, 4.195, 12.302], [5.242, 8.067, 8.885], [7.512, 3.844, 10.876], [0.812, 3.196, 14.796], [3.756, 8.474, 9.456], [8.5, 3.417, 5.342], [6.584, 8.789, 8.262], [5.016, 1.592, 12.238], [0.53, 6.429, 13.632], [1.533, 9.385, 7.282], [3.312, 3.668, 7.575], [7.314, 9.8, 9.311], [6.873, 0.648, 13.714], [0.505, 9.265, 9.674], [5.182, 1.82, 8.017], [0.376, 10.212, 13.667], [8.374, 2.827, 13.164], [4.177, 2.968, 12.384], [1.046, 8.33, 8.46], [0.513, 9.648, 12.171], [7.616, 9.623, 24.127], [4.118, 0.558, 25.654], [0.558, 6.85, 21.785], [2.235, 8.093, 21.433], [0.588, 4.19, 22.039], [2.038, 6.747, 17.719], [7.584, 6.746, 21.953], [2.337, 4.882, 20.402], [9.574, 2.852, 21.519], [9.364, 5.491, 23.845], [0.612, 4.372, 24.131], [2.366, 0.235, 23.842], [2.364, 5.482, 23.836], [0.514, 9.395, 21.958], [9.366, 0.24, 23.834], [8.844, 4.775, 15.962], [0.451, 5.552, 20.172], [5.866, 6.958, 25.227], [0.614, 0.557, 25.655], [5.795, 9.294, 19.919], [4.335, 5.364, 19.899], [0.611, 2.999, 25.605], [4.222, 9.351, 22.034], [9.245, 9.185, 19.885], [4.111, 3.0, 25.609], [7.637, 5.396, 20.474], [2.364, 2.956, 23.649], [3.96, 6.942, 21.24], [5.731, 2.87, 21.528], [7.613, 5.811, 25.661], [6.037, 4.117, 19.986], [0.947, 2.006, 20.848], [6.076, 6.586, 19.921], [8.167, 0.629, 18.175], [9.364, 8.214, 23.648], [5.865, 8.212, 23.644], [5.817, 7.935, 21.474], [9.366, 6.961, 25.233], [4.115, 5.809, 25.65], [7.641, 3.859, 21.975], [9.366, 2.964, 23.647], [9.359, 4.101, 19.989], [2.366, 6.956, 25.224], [2.365, 8.208, 23.64], [9.367, 1.707, 25.229], [5.867, 0.239, 23.837], [5.866, 1.705, 25.232], [2.429, 3.182, 21.51], [3.766, 6.025, 18.142], [7.616, 0.557, 25.655], [0.615, 9.622, 24.126], [2.366, 1.705, 25.233], [9.33, 7.991, 21.535], [4.245, 4.231, 21.967], [7.615, 8.252, 25.6], [4.274, 0.135, 20.426], [4.114, 8.25, 25.598], [7.617, 2.999, 25.602], [4.115, 4.367, 24.13], [5.866, 5.487, 23.839], [7.616, 4.374, 24.132], [2.482, 9.705, 20.207], [5.977, 6.385, 16.038], [9.182, 6.618, 19.96], [0.617, 8.251, 25.599], [4.116, 9.621, 24.126], [7.559, 9.344, 21.914], [7.607, 10.376, 20.055], [0.617, 5.81, 25.656], [1.552, 7.341, 19.574], [5.86, 2.96, 23.651], [2.786, 9.048, 17.453], [9.094, 1.385, 17.72], [8.247, 7.836, 17.268], [5.731, 7.495, 16.248], [3.452, 0.186, 15.948], [5.491, 8.613, 16.449], [9.369, 8.065, 17.391], [3.719, 3.161, 19.418], [0.763, 5.257, 18.036], [-0.153, 1.218, 18.075], [7.796, 4.268, 15.784], [0.419, 3.342, 16.856], [3.904, 1.691, 21.646], [6.762, 3.79, 15.616], [6.137, 1.253, 20.48], [0.472, 0.071, 19.999], [3.195, 2.356, 18.545], [8.939, 1.136, 20.874], [2.423, 2.759, 17.634], [8.865, 2.336, 16.925], [1.951, 6.959, 15.754], [3.128, 9.876, 16.694], [0.01, 8.299, 17.466], [3.455, 1.098, 18.69]]}, "notes_on_the_results": {"known_limit": "Where our DFT code holds a lanthanide's 4f shell in the core, it uses pslibrary's PAW files with an added f projector. That projector was set by agreement with VASP, so a repeat in VASP isn't wholly independent. "}, "run_times": ["melt and quench of 2 cells with the learned potential PET-MAD, 64 runs (167 atoms): 2,157 to 5,094 s each on 4 vCPUs (AMD EPYC, Intel Xeon).", "r²SCAN relaxation in our DFT code, 122 runs (167 atoms): 182 to 1,385 s each on 16 vCPUs (AMD EPYC, Intel Xeon).", "HSE06 single point in our DFT code, 4 runs (167 atoms): 470 to 719 s each on 16 vCPUs (AMD EPYC).", "r²SCAN relaxation in our DFT code (167 atoms): 643 s on 16 vCPUs (AMD EPYC)."]}